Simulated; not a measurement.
{"formula": "LaAu2Sn", "space_group": "P6_3/mmc", "property": "phonon-limited electrical resistivity", "method": {"name": "An attempt at harmonic phonons and their coupling to the electrons by linear response in PBEsol, with spin–orbit coupling", "program": "dft", "known_error": "In our tests on 16 heavy metals it gave 0.6 to 1.3 times the measured resistivities, and typically 0.85 times."}, "notes": ["The second relaxation has no spin–orbit coupling.", "It's in PBEsol since we don't run r²SCAN's linear response with spin–orbit coupling."], "structure": {"cell": {"a": 4.76, "c": 9.847}, "sites": [["La", "2c", "1/3", "2/3", 0.25], ["Au", "4f", "1/3", "2/3", 0.5975], ["Sn", "2a", 0, 0, 0]], "relaxed_in": "r²SCAN", "starting_structure": "a calculated one from the Open Quantum Materials Database"}, "values": {"resistivity_300K_microohm_cm": null}, "ground_state": {"method": "r²SCAN", "program": "dft", "energy_above_hull_meV_per_atom": 1, "magnetic_order": "none"}, "notes_on_the_results": {"notes": ["No value is given. In PBEsol it has an imaginary harmonic phonon, of 2.5i meV at q = (0.33, 0.33, 0) in the reciprocal axes of the cell that is given. The crystal may distort, or be held by its atoms' own motion, or the functional may be wrong. A mode this small can also come from too few k-points. In that phonon, Au has 63% of the atoms' mean square displacement, Sn 21% and La 16%. That displacement is 79% in the plane of a and b and 21% along c. Of the mean square motion between Au and its nearest neighbours (Sn, La and Au), 6% is along the bonds and the rest across them. For the linear response, the crystal was first relaxed again in PBEsol, where its volume is 3.6% smaller and its cell's proportions change by 3%."]}, "run_times": {"this_property": ["PBEsol single point, 2 runs (8 atoms): 5 s (75 k-points) and 15 s (726 k-points) on 4 vCPUs (Intel Xeon).", "PBEsol relaxation (8 atoms, 256 k-points, 5 steps): 13 s on 4 vCPUs (Intel Xeon).", "PBEsol+SOC DFPT electron–phonon coupling with its ground state, Boltzmann resistivity and Eliashberg equations, stopped early after an imaginary phonon (8 atoms, 144 k-points, 18-point q-mesh): 4.8 min on 60 vCPUs (Intel Xeon).", "Together these used 4.8 vCPU-hours."]}}